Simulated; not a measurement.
{"formula": "LaRuZn3", "space_group": "P2_1/m", "property": "electric field gradients and quadrupole couplings", "method": {"name": "r²SCAN", "program": "dft", "known_error": "In our tests on 74 crystals, 83 quadrupole couplings of various elements lay typically 10% from the measured ones, and within 25% four times in five, though small ones can be far off."}, "notes": ["The gradients are for atoms at rest. Vzz is the tensor's principal value of largest size. A coupling is the size of eQVzz/h, for the isotope's tabulated quadrupole moment Q (Stone, IAEA, INDC(NDS)-0833, 2021). A site's number counts its element's sites in the structure's order."], "caution": "Some of these results are doubtful; see the notes after them.", "structure": {"cell": {"a": 5.471, "b": 5.227, "c": 6.287, "beta": 94.18}, "sites": [["La", "2e", 0.136, 0.25, 0.2054], ["Ru", "2e", 0.8724, 0.25, 0.6526], ["Zn", "2e", 0.6022, 0.25, 0.9631], ["Zn", "4f", 0.3397, 0.0122, 0.6632]], "relaxed_in": "r²SCAN", "starting_structure": "a calculated one from the Alexandria database"}, "values": {"sites": {"La": {"Vzz_1e21_V_per_m2": 14.7, "asymmetry": 0.22, "Vzz_axis": "along b", "isotope": "139La", "quadrupole_coupling_size_MHz": 73.4, "highest_NQR_line_MHz": 15.6}, "Ru": {"Vzz_1e21_V_per_m2": 9.98, "asymmetry": 0.51, "isotope": "101Ru", "quadrupole_coupling_size_MHz": 111, "highest_NQR_line_MHz": 31.8}, "Zn1": {"Vzz_1e21_V_per_m2": -5.2, "asymmetry": 0.62, "isotope": "67Zn", "quadrupole_coupling_size_MHz": 15.3, "highest_NQR_line_MHz": 4.32}, "Zn2": {"Vzz_1e21_V_per_m2": 3.73, "asymmetry": 0.69, "isotope": "67Zn", "quadrupole_coupling_size_MHz": 11.0, "highest_NQR_line_MHz": 3.07}}}, "ground_state": {"method": "r²SCAN", "program": "dft", "energy_above_hull_meV_per_atom": 85, "magnetic_order": "none"}, "notes_on_the_results": {"notes": ["At Ru, Zn1 and Zn2, a coarser mesh of k-points may change the gradient by up to a quarter, or by 0.04 × 10²¹ V/m² where it is small."]}, "run_times": {"this_property": ["r²SCAN single point with electric field gradients, 2 runs (10 atoms): 26 s (1,008 k-points) and 57 s (2,176 k-points) on 16 vCPUs (AMD EPYC)."]}}